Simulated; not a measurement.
{"material": "amorphous Hf₆₁Ta₃₉ oxide", "family": "amorphous high-κ oxides", "design": {"base": "Hf", "second": "Ta", "second_percent": 39, "third": null, "third_percent": 0, "fourth": null, "fourth_percent": 0, "nitrogen": 0}, "nominal_atomic_percent": {"Hf": 19.09, "O": 68.7, "Ta": 12.21}, "method": "One cell of this glass, which learned potentials quenched from the melt and DFT then relaxed. One cell's values scatter about the glass's. Springs kept the hot anions from pairing. So fast a quench leaves more disorder than a real glass has, and the composition may really crystallise or unmix. VASP then calculated the cells in r²SCAN+rVV10 at one k-point, without spin. A cell counts as relaxed if no force is over 0.15 eV/Å. A learned potential proposes how the ions follow a strain or a field, and directions in which it slides are pinned. That can leave one cell's modulus a fifth too high. The moduli are Voigt's averages, an upper bound. Neighbours are counted within 1.32 times the cation's usual distance to its three nearest anions, and their means are over the cations. The mean bond length averages each kind of bond's median. The formation energy is from the elements' crystals and molecules, whose runs had their own cutoff and k-meshes, with no correction. The electrons' responses are plain r²SCAN's. The spectrum is of independent electrons on a finer mesh, with the empty bands raised by HSE06's shift. Tauc's line is fitted where α is 30,000 to 200,000 per cm, and no gap is given where it ends well below the cells' lowest transitions. The index is at 633 nm, from ε∞ in a finite field, with that spectrum's dispersion.", "check_against_measurements": {"summary": "Against measurements on dense films and bulk glasses of oxides and oxynitrides, this method's mean error, and its root-mean-square error in a change, were: density 1% low and 5% (45 cases); Young's modulus 18% low and 21% (29 cases); index 1% high and 3% (34 cases); dielectric constant κ 3% low and 37% (76 cases); Tauc gap 13% low and 23% (31 cases, and 1 with no value). Over amorphous materials of all sorts, they were 1% high and 2% for 50 bond lengths, and 1% high and 13% for 53 coordination numbers. No formation energy or thermal conductivity was compared.", "properties": {"density": {"bar": "met", "least_change_taken_as_resolved": "12%"}, "Young's modulus": {"bar": "missed, with an error in a change of 21% (23% among films), against a bar of 11% and 64% for predicting no change", "least_change_taken_as_resolved": "26%"}, "refractive index": {"bar": "missed, with an error in a change of 4.1% among films, against a bar of 3.5% and 19% for predicting no change", "least_change_taken_as_resolved": "7%"}, "dielectric constant κ": {"bar": "missed, with an error in a change of 37% (45% among films), against a bar of 15% and 90% for predicting no change", "least_change_taken_as_resolved": "57%"}, "Tauc gap": {"bar": "missed, with an error in a change of 23%, against a bar of 9% and 39% for predicting no change", "least_change_taken_as_resolved": "26%"}, "mean bond length": {"bar": "missed, with an error in a change of 2.7% among films, against a bar of 2% and 22% for predicting no change", "least_change_taken_as_resolved": "4%"}, "mean coordination number": {"bar": "missed, with an error in a change of 13% (15% among films), against a bar of 10% and 69% for predicting no change", "least_change_taken_as_resolved": "17%"}}}, "atoms_in_the_cell": {"Hf": 19, "O": 68, "Ta": 12}, "density_g_per_cm3": 8.721, "youngs_modulus_gpa": 121.919, "mean_coordination": 6.161, "mean_bond_length_angstrom": 2.071, "formation_energy_ev_per_atom": -3.426, "bulk_modulus_gpa": 121.817, "shear_modulus_gpa": 45.725, "failures": [], "structure_from_the_learned_potential": {"cubic_cell_side_angstrom": 10.999, "positions_angstrom": {"Hf": [[0.183, 2.327, 4.471], [3.588, 6.587, 8.593], [9.445, 9.92, 4.467], [8.446, 8.189, 0.174], [0.038, 6.372, 9.277], [3.815, 1.812, 0.344], [9.25, 8.943, 7.978], [2.294, 2.762, 7.933], [2.471, 9.521, 3.688], [8.873, 1.903, 2.117], [9.992, 6.567, 5.629], [7.703, 3.574, 5.229], [8.849, 4.371, 10.815], [3.872, 10.132, 7.402], [10.981, 10.57, 1.381], [3.784, 5.154, 0.716], [5.897, 10.329, 2.376], [3.878, 1.605, 4.512], [4.581, 4.342, 6.22]], "O": [[0.303, 1.919, 8.278], [2.357, 3.745, 0.349], [3.337, 2.08, 9.453], [9.343, 4.688, 5.959], [1.902, 1.07, 4.58], [7.993, 7.238, 7.195], [5.036, 0.212, 0.649], [3.483, 4.87, 4.564], [0.038, 9.779, 7.347], [9.902, 8.969, 1.163], [9.377, 0.908, 0.4], [4.419, 6.31, 10.379], [3.265, 8.421, 8.004], [9.388, 2.845, 9.516], [10.279, 3.318, 1.003], [5.802, 6.846, 8.38], [6.959, 10.145, 4.124], [4.19, 2.401, 2.63], [5.639, 9.14, 6.561], [10.267, 5.703, 10.974], [4.773, 10.259, 9.239], [7.75, 6.303, 10.302], [0.599, 6.073, 4.632], [5.056, 3.453, 0.644], [4.857, 0.427, 5.87], [5.173, 5.386, 2.213], [6.79, 1.442, 10.133], [4.135, 10.72, 3.376], [2.339, 0.573, 7.417], [9.192, 10.93, 2.805], [10.429, 0.691, 5.457], [6.783, 1.559, 2.533], [9.242, 2.857, 3.942], [7.405, 1.525, 5.365], [0.539, 10.915, 10.447], [7.535, 9.107, 9.384], [8.402, 9.892, 6.274], [2.34, 5.894, 1.887], [3.377, 4.607, 7.886], [10.61, 7.263, 7.339], [7.889, 6.983, 1.785], [1.609, 9.691, 1.978], [7.06, 9.716, 0.722], [2.018, 1.388, 1.127], [8.424, 2.76, 7.2], [7.03, 4.057, 9.333], [0.018, 1.502, 2.524], [0.688, 4.427, 8.524], [9.879, 8.055, 9.667], [5.546, 8.294, 2.47], [1.901, 6.616, 9.595], [9.187, 10.902, 8.716], [4.407, 6.476, 6.372], [9.293, 7.958, 4.475], [5.538, 3.125, 4.599], [1.289, 3.701, 3.249], [7.708, 3.541, 1.305], [0.502, 9.641, 4.502], [9.278, 5.181, 8.518], [5.562, 2.829, 7.451], [3.284, 2.725, 6.136], [6.624, 5.029, 6.564], [6.742, 0.362, 7.898], [2.943, 7.625, 3.9], [2.627, 9.709, 5.766], [0.512, 3.241, 6.222], [6.692, 7.11, 4.668], [7.123, 4.675, 3.56]], "Ta": [[1.032, 10.76, 6.185], [6.445, 6.701, 2.842], [10.225, 3.591, 7.645], [6.071, 7.331, 6.42], [10.248, 0.981, 9.665], [1.065, 2.992, 1.53], [6.387, 10.576, 10.021], [7.362, 5.769, 8.557], [2.238, 5.92, 3.741], [5.96, 3.334, 2.479], [6.981, 2.27, 8.383], [6.746, 10.919, 5.89]]}}, "structure_relaxed_by_dft": {"cubic_cell_side_angstrom": 10.819, "positions_angstrom": {"Hf": [[0.061, 2.132, 4.233], [3.663, 6.921, 8.64], [8.877, 9.649, 4.481], [8.564, 8.136, 0.337], [0.214, 6.225, 9.226], [3.936, 1.373, 0.017], [9.378, 8.74, 7.84], [2.194, 2.968, 8.252], [3.204, 9.11, 3.24], [8.65, 1.708, 1.881], [9.926, 6.587, 5.521], [7.505, 3.458, 5.019], [8.765, 4.339, 10.591], [3.535, 10.269, 7.596], [0.72, 10.189, 1.608], [3.517, 5.0, 0.035], [6.197, 10.382, 2.536], [3.866, 1.753, 4.701], [4.42, 4.397, 6.481]], "O": [[0.27, 2.212, 8.451], [2.052, 3.381, 10.344], [3.223, 1.246, 8.97], [9.039, 4.815, 5.764], [1.897, 1.187, 4.568], [7.932, 7.214, 7.074], [5.077, 10.792, 0.797], [3.31, 4.751, 4.709], [10.565, 8.946, 5.935], [10.078, 8.915, 1.345], [8.519, 0.672, 10.808], [4.504, 6.591, 10.404], [2.77, 8.591, 8.218], [8.866, 2.72, 9.194], [10.154, 2.833, 0.54], [5.796, 7.182, 8.437], [6.75, 9.712, 4.448], [4.303, 2.777, 3.002], [5.358, 9.099, 6.665], [10.352, 5.436, 0.115], [4.946, 9.965, 9.15], [7.837, 6.332, 10.331], [0.654, 5.994, 4.464], [4.648, 3.259, 0.39], [4.686, 0.632, 6.229], [4.938, 5.336, 1.757], [6.07, 1.54, 10.067], [4.393, 0.036, 3.537], [1.699, 0.169, 7.1], [8.334, 10.707, 2.768], [10.231, 0.345, 4.872], [6.559, 1.643, 2.346], [8.942, 2.749, 3.67], [7.237, 1.374, 5.207], [0.652, 0.399, 10.636], [7.803, 9.078, 9.334], [8.178, 9.714, 6.422], [2.204, 4.795, 1.571], [3.526, 4.684, 8.446], [10.573, 7.047, 7.377], [7.571, 7.042, 1.914], [2.559, 9.533, 1.425], [7.034, 9.407, 0.834], [2.43, 1.606, 1.396], [8.006, 2.95, 6.986], [6.845, 4.256, 9.393], [10.776, 1.264, 2.284], [0.712, 4.573, 7.971], [10.014, 7.944, 9.645], [5.174, 8.4, 2.576], [2.084, 6.284, 9.816], [9.911, 10.586, 8.367], [4.203, 6.551, 6.582], [8.965, 7.713, 4.252], [5.454, 3.175, 5.247], [0.999, 3.584, 3.122], [7.63, 3.474, 1.154], [1.147, 9.601, 3.532], [9.137, 5.158, 8.529], [5.26, 2.911, 7.756], [3.002, 2.854, 6.436], [6.365, 5.228, 6.845], [6.979, 0.526, 8.008], [2.918, 7.074, 3.192], [2.866, 9.378, 5.389], [10.788, 2.918, 6.013], [6.146, 6.871, 4.58], [6.676, 4.58, 3.385]], "Ta": [[1.143, 10.221, 5.48], [5.992, 6.677, 2.694], [9.882, 3.568, 7.492], [5.949, 7.346, 6.373], [10.054, 1.032, 9.66], [1.174, 2.978, 1.255], [6.497, 10.402, 10.022], [7.24, 5.952, 8.543], [2.132, 5.421, 3.502], [5.757, 3.457, 2.078], [6.792, 2.458, 8.521], [6.541, 10.773, 6.136]]}}, "run_times": ["melt and quench on the learned potential PET-MAD-S 1.6, 3 runs (99 atoms): 5,055 to 5,628 s each on 4 vCPUs (Intel Xeon).", "r²SCAN+rVV10 relaxation in VASP, 6 runs (99 atoms): 286 to 4,307 s each on 16 vCPUs (AMD EPYC, Intel Xeon).", "r²SCAN response to a field in VASP, 4 runs (99 atoms): 1,259 to 1,703 s each on 16 vCPUs (AMD EPYC, Intel Xeon).", "r²SCAN+rVV10 force constants in VASP, 4 runs (99 atoms): 505 to 737 s each on 16 vCPUs (AMD EPYC, Intel Xeon).", "r²SCAN+rVV10 elastic constants in VASP, 6 runs (99 atoms): 683 to 1,536 s each on 16 vCPUs (AMD EPYC, Intel Xeon).", "HSE06 levels in VASP, 4 runs (99 atoms): 169 to 373 s each on 16 vCPUs (AMD EPYC, Intel Xeon).", "r²SCAN optical spectrum in VASP, 4 runs (99 atoms): 497 to 955 s each on 16 vCPUs (AMD EPYC).", "melt and quench on the learned potential PET-MAD-S 1.6 (with VASP's single points, to correct its pressure), 3 runs (99 atoms): 6,844 to 7,559 s each on 4 vCPUs (AMD EPYC)."]}